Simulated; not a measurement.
{"formula": "WPd2Pt", "space_group": "P4mm", "property": "plasma frequency and Fermi velocity", "method": {"name": "r²SCAN", "program": "The DFT code and BoltzTraP2 26.3.1", "known_error": "In our tests on 28 metals, its plasma frequencies missed the measured ones by 13% in the median and were mostly too high, most of all in the magnets Fe and FeSn, at 1.7 and 2.6 times the measured."}, "notes": ["BoltzTraP2 interpolated the bands from 767 irreducible k-points. The sums over the Fermi surface are at 300 K, without spin–orbit coupling. The plasma frequency is Drude's, unscreened. All electrons are taken to have one mean free path λ, which isn't calculated. Correlations that make electrons heavier are left out."], "values": {"plasma_frequency_eV": 6.44, "rms_fermi_velocity_1e5_m_per_s": 5.6, "resistivity_times_mean_free_path_1e-16_ohm_m2": 7.2, "lowest_plasma_frequency_eV": 5.14, "highest_plasma_frequency_eV": 7.0, "resistivity_times_mean_free_path_along_best_axis_1e-16_ohm_m2": 6.26, "resistivity_times_mean_free_path_along_worst_axis_1e-16_ohm_m2": 10.3}, "structure": {"cell": {"a": 2.769, "c": 7.893}, "sites": [["W", "1a", 0, 0, 0], ["Pd", "1a", 0, 0, 0.4984], ["Pd", "1b", 0.5, 0.5, 0.2406], ["Pt", "1b", 0.5, 0.5, 0.7597]], "relaxed_in": "r²SCAN", "starting_structure": "a calculated one from the Alexandria database"}, "ground_state": {"method": "r²SCAN", "program": "dft", "energy_above_hull_meV_per_atom": 53, "magnetic_order": "none"}, "notes_on_the_results": {"notes": ["The plasma frequency is 7.00 eV in the ab plane and 5.14 along c, with a root mean square of 6.44. On their own k-mesh, these sums have 0.77 states per eV and atom at the Fermi level.", "The resistivity times λ is 6.26 × 10⁻¹⁶ Ω m² in the ab plane and 10.3 along c, with a harmonic mean of 7.20."]}, "run_times": {"this_property": ["r²SCAN single point with band energies, 5 runs (4 atoms, 726 k-points): from 21 s (bands at 126 k-points) to 42 s (bands at 767 k-points) on 4 vCPUs (Intel Xeon), summing to 2.5 min.", "BoltzTraP2, band interpolation and Boltzmann transport, 3 runs (4 atoms, 8 bands): from 11 s (126 irreducible k-points) to 15 s (767 irreducible k-points) on 4 vCPUs (AMD EPYC), summing to 38 s.", "Together these used 13 vCPU-minutes."]}}